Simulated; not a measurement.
{"formula": "SnGeS2", "space_group": "P2_1/m", "property": "Bader charges", "method": {"name": "r²SCAN+rVV10, with Bader's analysis of the density", "program": "our DFT code", "known_error": "In our tests on over 100 crystals, our DFT code's and VASP's mean charges of an element differed by 0.01 e in the median, and by about 0.3 e at most, in perchlorates, where our DFT code's match a calculation with all the electrons."}, "notes": ["Sites are numbered by element in the order of the structure's list, and are given only where an element's atoms differ by 0.05 e or more.", "A Bader charge is not an oxidation state: in a salt it's usually smaller, and in an alloy it also counts how the atoms share the space.", "Our own script averages the atoms' charges, and gives any maximum of the density on a bond between two like atoms of a non-metal or metalloid to those atoms.", "The values leave out spin–orbit coupling."], "caution": "The crystal's structure or ground state is in some doubt; see the notes after the results.", "structure": {"cell": {"a": 4.435, "b": 3.782, "c": 10.923, "beta": 90.21}, "sites": [["Sn", "2e", 0.1211, 0.25, 0.1258], ["Ge", "2e", 0.3606, 0.25, 0.6179], ["S", "2e", -0.0091, 0.25, 0.3589], ["S", "2e", 0.4813, 0.25, 0.8371]], "relaxed_in": "r²SCAN+rVV10", "starting_structure": "a calculated one from the Open Quantum Materials Database"}, "values": {"mean_charges_e": {"Sn": 1.01, "Ge": 0.87, "S": -0.94}, "charges_of_unlike_sites_e": {"S1": -0.89, "S2": -0.98}, "mean_basin_volumes_Å3": {"Sn": 22.3, "Ge": 18.8, "S": 25.3}}, "ground_state": {"method": "r²SCAN+rVV10", "program": "our DFT code", "energy_above_hull_meV_per_atom": 30, "magnetic_order": "none"}, "notes_on_the_results": {"notes": ["The remaining notes are on the crystal's structure and ground state.", "Another structure of this formula, one from OQMD in space group Pmc2_1, lies 10 meV per atom below the crystal.", "At its size, the gap in r²SCAN+rVV10 is typically 20 to 40% too narrow, by our tests, and can be under half the real one."]}, "run_times": {"this_property": ["Our DFT code, r²SCAN+rVV10 single point with Bader charges (8 atoms, 200 k-points): 23 s on 4 vCPUs (AMD EPYC)."]}}